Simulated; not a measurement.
{"formula": "SrCl2", "space_group": "Fm-3m", "property": "the electronic and static permittivities, Born charges and optical vibrations at Γ", "method": {"name": "the dielectric response, starting from the crystal as relaxed in PBE+D3", "program": "our DFT code", "run_in": "PBE+D3", "as_run": ["Our DFT code calculated the response to a field and the vibrations at Γ by perturbation theory in PBE+D3, for the relaxed crystal."], "by_quantity": ["birefringence: PBE+D3, of the electrons alone, at long wavelengths; in size", "refractive index: PBE+D3, of the electrons alone, at long wavelengths"], "in_general": "Perturbation theory gives the electronic permittivity and, except in most magnets, the Born charges. Where it can't take the ground state's functional, another stands in. Harmonic vibrations give the ions' part. Against measurements, r²SCAN's electronic permittivity was typically 5% off (HSE06's 2%), at worst 31% high or 66% low, and the top frequency 3%. Across 120 crystals, r²SCAN's static permittivity was typically 4% off below 20, and 21% above. Our DFT code gives the electrons' response and force constants. A repeat uses VASP. Our own scripts take slopes where runs give only forces or Berry phases, impose symmetry and sum rules, find the modes, and apply Gonze and Lee's formulas."}, "notes": ["Our DFT code calculated the response to a field and the vibrations at Γ by perturbation theory in PBE+D3, for the relaxed crystal."], "values": {"electronic_permittivity": 2.93, "static_permittivity": 7.8, "refractive_index": 1.711, "birefringence": 0, "lowest_optical_vibration_at_Γ_in_cm⁻¹": 139, "highest_vibration_at_Γ_without_the_longitudinal_shift_in_cm⁻¹": 182, "highest_vibration_at_Γ_with_the_longitudinal_shift_in_cm⁻¹": 226}, "structure": {"cell": {"a": 6.958}, "sites": [["Sr", "4a", 0, 0, 0], ["Cl", "8c", 0.25, 0.25, 0.25]], "relaxed_in": "PBE+D3", "starting_structure": "a measured one from the Crystallography Open Database"}, "notes_on_the_results": {"notes": ["Electronic permittivity ε∞, with the ions held: 2.93. Well below the gap and above the vibrations, the mean gives a refractive index of 1.711.", "Born charges in e, as means over directions: Sr +2.50, Cl −1.25.", "Static permittivity, with the ions free and the cell held: 7.77. The ions' part comes from the vibration at 139 cm⁻¹, whose kinetic energy is 55% Cl and 45% Sr.", "Optical vibrations at Γ, without the longitudinal shift, in cm⁻¹: 139* (×3), 182 (×3). Those marked * are infrared-active. The lowest one's kinetic energy is 55% Cl and 45% Sr, and the highest one's 100% Cl. With the field that a long polar wave brings, the highest frequency in any direction is 226 cm⁻¹, and that vibration's kinetic energy is 55% Cl and 45% Sr."]}, "run_times": {"this_calculation": ["Our DFT code, PBE+D3 DFPT Γ-point phonons, permittivity and Born charges with their ground state (3 atoms, 5×5×5 k-mesh, 6×6×6 k-mesh for the field's response in a reduced basis): 11 s on 4 vCPUs (Intel Xeon)."]}}